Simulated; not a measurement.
{"formula": "Na2LiNpCl8", "space_group": "P2/m", "property": "magnetic ground state among collinear orders", "method": {"name": "r²SCAN+rVV10", "program": "dft", "known_error": "On compounds of Ce, Yb and the actinides in our tests, it told rightly whether a magnet has a net moment or is an antiferromagnet in 29 of 41, and gave moments to 30 of 43 that have no magnetic order."}, "notes": ["The moments are spins alone, and a site's is that within a sphere whose radius is about 0.4 of its atom's shortest bond.", "A label such as Cl2 counts that element's sites, in the structure's order.", "The values with spin–orbit coupling rest on a further run, with no atom moved and the spins started along c. All the others leave it out. A small change in an actinide's spin doesn't show that the coupling matters little.", "A partly filled 5f shell has several states in r²SCAN, and a calculation can end in one that is up to 0.1 eV per atom above the lowest, with another gap and another ranking of the magnetic orders.", "The moments on neptunium are the spins alone, without the orbital moment, which opposes the spin and is usually as large or larger. The real moments on neptunium, and their order, may be quite different, or they may vanish.", "r²SCAN puts the filled 5f levels of neptunium too high and the empty ones too low, so the real gap may be much wider than r²SCAN's, as it was by 1.5 to 2 eV in our tests of three dioxides."], "caution": "Some of these results are doubtful; see the notes after them.", "structure": {"cell": {"a": 6.021, "b": 8.124, "c": 6.394, "beta": 94.59}, "sites": [["Na", "2i", 0, 0.2199, 0], ["Li", "1g", 0.5, 0, 0.5], ["Np", "1h", 0.5, 0.5, 0.5], ["Cl", "2m", 0.2515, 0, 0.2085], ["Cl", "2n", 0.239, 0.5, 0.1662], ["Cl", "4o", 0.2683, 0.2797, 0.6513]], "relaxed_in": "r²SCAN+rVV10", "starting_structure": "a calculated one from the Alexandria database"}, "values": {"magnetic_order": "ferromagnetic", "kind_of_order_is_decided_in_this_method": false, "net_moment_μB_per_formula_unit": 2.0, "magnetisation_T": 0.075, "site_moments_μB": {"Np": 2.18, "Cl2": -0.03, "Cl3": -0.07}, "with_spin_orbit": {"sizes_of_spin_moments_μB": {"Np": 2.0}, "net_spin_moment_μB_per_formula_unit": 1.88}, "without_it_on_the_same_k_points": {"sizes_of_spin_moments_μB": {"Np": 2.18}, "net_spin_moment_μB_per_formula_unit": 2.0}, "list_of_orders": [{"order": "spins opposed in none of the Np–Np pairs at 6.02 Å, all at 6.39 Å and half at 8.12 Å", "energy_meV_per_magnetic_atom": -0.3}, {"order": "spins opposed in none of the Np–Np pairs at 6.02 Å, all at 6.39 Å and none at 8.12 Å", "energy_meV_per_magnetic_atom": -0.3}, {"order": "spins opposed in none of the Np–Np pairs at 6.02 Å, all at 6.39 Å and all at 8.12 Å", "energy_meV_per_magnetic_atom": -0.2}, {"order": "parallel spins", "energy_meV_per_magnetic_atom": 0}, {"order": "spins opposed in all of the Np–Np pairs at 6.02 Å, none at 6.39 Å and none at 8.12 Å", "energy_meV_per_magnetic_atom": 0.2}]}, "ground_state": {"method": "r²SCAN+rVV10", "program": "dft", "energy_above_hull_meV_per_atom": 86}, "notes_on_the_results": {"notes": ["By their coarse meshes of k-points, the list's energies can be several meV off.", "The lowest orders that were compared lie within 1 meV per magnetic atom of each other, so in this method the crystal would order only below about 10 K, if at all, unless other pairs of spins couple more strongly.", "The magnetic order is undecided, since the lowest states are too close to rank with confidence. One of them has opposed spins and no net moment, and the values are for another.", "No state is clearly lower than this one, of those found from ten collinear starts. The list's distances and energies, per Np, are from rougher runs with fewer k-points, on the structure relaxed from parallel spins. With the full k-points, and relaxed only where that promised a gain, the best other state (spins opposed in none of the pairs at 6.02 Å, all at 6.39 Å and none at 8.12 Å) lies 0.1 meV per Np lower. That is so slight that parallel spins are shown by convention. The gap depends on the order: in r²SCAN+rVV10 and on the same k-points, another state, with opposed spins and no net moment, has a gap that is 0.06 eV wider. The list leaves out further states, from +0.2 up."]}}